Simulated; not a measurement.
{"formula": "CaIr4Ga6", "space_group": "I-42m", "property": "optical response and colour of a metal", "method": {"name": "r²SCAN", "program": "dft", "known_error": "In our tests on 21 metals, its reflectance near 633 nm missed the measured one by 4 percentage points in the median, but by 19 to 28 in copper, TiN and AuAl₂, and in an earlier test by 38 in VN."}, "notes": ["The spectrum is that of independent particles, without local fields or spin–orbit coupling. The free electrons' damping isn't calculated, but taken as 0.1 eV. The transitions between bands are smeared by 0.1 eV, and their lifetimes, which would smooth peaks and dips, are left out.", "A reflectance is a flat surface's at normal incidence, and the colour is that of its mirror reflection in daylight. They and ε are means over polarisations. The film is free-standing and has that mean ε, and the sunlight is AM1.5G. The sphere is far smaller than the wavelength, and a value for a range is a mean over photon energy.", "The lowest plasmon is taken as the first energy at which ε₁ rises through zero with an ε₂ under 2, or under 5 if that zero is sharp. The strongest peak of energy loss can lie far higher. Over 8 eV ε₁ often grazes zero, so the plasmon can be many eV wide, and another zero could have counted. Its energy hasn't been tested against measurement."], "values": {"unscreened_plasma_energy_of_free_electrons_eV": 2.6, "least_unscreened_plasma_energy_over_polarisations_eV": 2.37, "polarisation_of_plasmon_and_onset": "along c", "lowest_plasmon_eV": 14.21, "interband_onset_eV": null, "reflectance_percent": {"450 nm": 40, "550 nm": 46, "633 nm": 51, "650 nm": 52}, "permittivity_at_633_nm": {"ε1": -1.6, "ε2": 15}, "interband_ε2": {"0.5 eV": 59, "0.75 eV": 55, "1 eV": 32, "1.25 eV": 25, "1.5 eV": 22, "2 eV": 14, "3 eV": 9.7, "5 eV": 8.2}, "plasmonic_quality_−ε1/ε2_at_633_nm": 0.11, "colour_CIELAB": {"L*": 74, "a*": 0, "b*": 8, "C*": 8}, "sunlight_absorbed_by_an_opaque_piece_percent": 46, "daylight_through_a_10_nm_film_percent": 33, "width_of_hyperbolic_range_eV": 0.0, "absorption_of_a_small_sphere_in_water_um2_per_um3": {"400 to 700 nm": 20, "700 to 1350 nm": 6.2}, "mean_interband_ε2_from_800_to_2500_nm": 37}, "structure": {"cell": {"a": 6.541, "c": 9.274}, "sites": [["Ca", "2a", 0, 0, 0], ["Ir", "8i", 0.1765, 0.1765, 0.4165], ["Ga", "4c", 0, 0.5, 0], ["Ga", "8i", 0.178, 0.178, 0.7034]], "relaxed_in": "r²SCAN", "starting_structure": "a calculated one from the Alexandria database"}, "ground_state": {"method": "r²SCAN", "program": "dft", "energy_above_hull_meV_per_atom": 100, "magnetic_order": "none"}, "notes_on_the_results": {"notes": ["The free electrons' plasma energy is 2.60 eV (2.4 across c and 3.0 along c). The plasmon is given for light polarised along c, where the crystal conducts best. That polarisation's ε₁ first rises through zero at 2.01 eV, but with an ε₂ of 12 that is too damped to count as a plasmon. The lowest zero that is sharp, or has little loss, is the plasmon at 14.21 eV.", "Up to 8 eV, the mean ε₂ of the transitions between bands has a local peak of 11 at 3.8 eV. For light polarised along c, the ε₂ of the transitions between bands is already over 1 at 0.3 eV, the lowest energy that is looked at, so no onset is given. A clear window, in which it stays under 1 just above the plasmon, is looked for only where the plasmon lies under 5 eV.", "At 633 nm, depending on the polarisation, it reflects 53% across c and 46% along c, a contrast of 7 points.", "The absorption of a small sphere of it in water has no strong, clear peak between 0.5 and 5 eV, but rises to 49 μm² per μm³ by 5 eV. The sphere's plasmon needs ε₁ near −3.5 and a small ε₂.", "From 6.23 eV to 6.68 eV, ε₁ is negative for one polarisation and positive for another, and that is the widest of several such stretches. But to count as hyperbolic it has to be larger in size than ε₂ in both, and no such range is 0.05 eV wide. Within that stretch it comes nearest at 6.32 eV, where ε is −0.21 + 7.6i across c and 0.84 + 7.4i along c."]}, "run_times": {"this_property": ["r²SCAN single point with independent-particle optics (11 atoms, 7×7×7 k-mesh, 163 bands, k·p interpolation between the k-points): 80 s on 4 vCPUs (AMD EPYC)."]}}